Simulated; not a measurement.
{"formula": "Mn2Pd7Au3", "space_group": "Fmmm", "property": "Bader charges", "method": {"name": "r²SCAN, with Bader's analysis of the density", "program": "our DFT code", "known_error": "In our tests on over 100 crystals, our DFT code's and VASP's mean charges of an element differed by 0.01 e in the median, and by about 0.3 e at most, in perchlorates, where our DFT code's match a calculation with all the electrons."}, "notes": ["Sites are numbered by element in the order of the structure's list, and are given only where an element's atoms differ by 0.05 e or more.", "A Bader charge is not an oxidation state: in a salt it's usually smaller, and in an alloy it also counts how the atoms share the space.", "Our own script averages the atoms' charges, and gives any maximum of the density on a bond between two like atoms of a non-metal or metalloid to those atoms.", "Electrons between the atoms, as in an electride, count as an atom's unless the density has a maximum there.", "The values leave out spin–orbit coupling.", "The remaining notes are on the crystal's structure and ground state.", "r²SCAN can give a metal moments that are too large, or that the real one lacks, and can choose the wrong order."], "caution": "The crystal's structure or ground state is in some doubt; see the notes after the results.", "values": {"mean_charges_e": {"Mn": 1.03, "Pd": -0.14, "Au": -0.36}, "charges_of_unlike_sites_e": {"Pd1": 0.02, "Pd2": -0.26, "Pd3": -0.12, "Au1": -0.31, "Au2": -0.38}, "mean_basin_volumes_Å3": {"Mn": 10.9, "Pd": 15.8, "Au": 18.1}}, "structure": {"cell": {"a": 5.64, "b": 7.796, "c": 16.965}, "sites": [["Mn", "8i", 0, 0, 0.3329], ["Pd", "4a", 0, 0, 0], ["Pd", "8f", 0.25, 0.25, 0.25], ["Pd", "16j", 0.25, 0.25, 0.0845], ["Au", "4b", 0, 0, 0.5], ["Au", "8i", 0, 0, 0.1666]], "relaxed_in": "r²SCAN", "starting_structure": "a calculated one from the Alexandria database"}, "ground_state": {"method": "r²SCAN", "program": "our DFT code", "energy_above_hull_meV_per_atom": 10, "magnetic_order": "antiferromagnetic"}, "notes_on_the_results": {"notes": ["The remaining notes are on the crystal's structure and ground state.", "A non-collinear magnetic order, of which none was calculated, is likely to be lower."]}, "run_times": {"this_property": ["Our DFT code, r²SCAN single point with Bader charges (24 atoms, 300 k-points, spin-polarised): 2.3 min on 16 vCPUs (AMD EPYC)."]}}